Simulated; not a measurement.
{"formula": "K3CrRh2Se6", "space_group": "C2/m", "property": "band gap", "method": {"name": "HSE06, without phonons or spin–orbit coupling", "program": "dft", "known_error": "In our tests on 44 magnetic insulators of 3d metals, HSE06 missed the measured gap, mostly an edge of absorption, by 0.7 eV on average, and was usually too wide."}, "notes": ["Whether the gap is direct is judged in the zone of the magnetic cell, which is twice as large as the crystal's primitive cell and folds its bands.", "HSE06 can open a false gap in a magnetic chalcogenide, pnictide or intermetallic compound of V, Cr, Fe, Co or Ni that is really a metal, or make a real gap far too wide: in one of our tests three times the measured one.", "The remaining notes are on the crystal's structure and ground state.", "r²SCAN can choose the wrong magnetic order, or give one to a crystal that really has none."], "structure": {"cell": {"a": 6.642, "b": 11.507, "c": 7.579, "beta": 107}, "sites": [["K", "2a", 0, 0, 0], ["K", "4g", 0, 0.3339, 0], ["Cr", "2d", 0, 0.5, 0.5], ["Rh", "4h", 0, 0.1667, 0.5], ["Se", "4i", 0.2211, 0, 0.6748], ["Se", "8j", 0.2269, 0.3314, 0.6749]], "relaxed_in": "r²SCAN", "starting_structure": "a calculated one from the Alexandria database"}, "values": {"band_gap_eV": 1.93, "gap_type": "indirect", "least_direct_gap_eV": 2.07}, "ground_state": {"method": "r²SCAN", "program": "dft", "energy_above_hull_meV_per_atom": 12, "band_gap_eV": 1.27, "magnetic_order": "antiferromagnetic"}, "run_times": {"this_property": ["HSE06 single point with band energies (24 atoms, 18 k-points, bands at 12 k-points, spin-polarised): 2.6 min on 32 vCPUs (Intel Xeon)."]}}